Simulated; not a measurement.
{"formula": "C8H20Cl4N2Pb", "space_group": "P2_1/c", "property": "point defect", "of": {"defect": "Pb vacancy"}, "method": {"name": "r²SCAN+rVV10 supercell at one k-point, searched from several starting structures in PBEsol, corrected for its size, and set against HSE06's band edges", "program": "VASP 6.6.1, with our DFT code for the band edges and the permittivity, and pydefect 0.10.1 for the correction"}, "notes": ["The remaining notes are on the crystal's structure and ground state.", "Without spin–orbit coupling, the gap in r²SCAN+rVV10 of a halide of Tl or Pb is typically about 10% too narrow.", "With spin–orbit coupling a gap in r²SCAN+rVV10 is usually too narrow, so it needn't be nearer the real one than the gap without."], "caution": "Some of these results are doubtful; see the notes after them.", "structure": {"cell": {"a": 12.918, "b": 7.61, "c": 8.031, "beta": 107.19}, "sites": [["N", "4e", 0.1915, 0.0264, 0.5289], ["H", "4e", 0.1252, 0.5235, 0.059], ["H", "4e", 0.178, 0.0255, 0.3956], ["H", "4e", 0.2014, 0.157, 0.5683], ["H", "4e", 0.2682, 0.7165, 0.0946], ["H", "4e", 0.3298, 0.618, 0.4059], ["H", "4e", 0.3404, 0.1006, 0.8361], ["H", "4e", 0.3945, 0.1088, 0.5394], ["H", "4e", 0.4118, 0.6057, 0.9652], ["H", "4e", 0.481, 0.7075, 0.2789], ["H", "4e", 0.4739, 0.5117, 0.6758], ["Pb", "2a", 0, 0, 0], ["C", "4e", 0.2898, 0.5778, 0.1153], ["C", "4e", 0.3492, 0.5379, 0.307], ["C", "4e", 0.3933, 0.5314, 0.0687], ["C", "4e", 0.4562, 0.57, 0.2614], ["Cl", "4e", 0.0433, 0.6917, 0.2179], ["Cl", "4e", 0.2253, 0.0748, 0.1506]], "relaxed_in": "r²SCAN+rVV10", "starting_structure": "a measured one from the Crystallography Open Database"}, "values": {"stable_charges": null, "transition_levels": null, "formation_energy_with_fermi_level_at_valence_band_top_eV": null, "formation_energy_with_fermi_level_in_mid_gap_eV": null}, "ground_state": {"method": "r²SCAN+rVV10", "program": "our DFT code", "energy_above_hull_meV_per_atom": 116, "magnetic_order": "none"}, "notes_on_the_results": {"notes": ["By its imaginary polar vibration the perfect crystal would distort at 0 K, and these numbers are for the undistorted form.", "Charges from +2 to −2 were calculated, in a supercell of 140 atoms whose images lie 11.1 Å apart. There, at one mean-value k-point, away from Γ, VASP relaxed eleven defect structures with PBEsol, and then, with r²SCAN+rVV10, the best at each charge that the defect held. A relaxation stops, often at its first step in the second functional, once it is predicted to gain under 4 meV more in the first or 8 meV in the second, and that gain is counted. One that runs out of steps may have up to 50 meV left. The size correction (after Kumagai and Oba) uses a static permittivity taken as 4.4 to 8.5 by axis. In our DFT code's perturbation theory with r²SCAN a polar vibration is imaginary, at 24i cm⁻¹, so the crystal has no static permittivity of its own, and that vibration is taken as real and very soft.", "The band edges are HSE06's, by our DFT code, 3.9 eV apart. Aligned by the mean electrostatic potential, HSE06's valence-band top lies 0.28 eV below r²SCAN+rVV10's, and its conduction-band bottom 0.18 eV above r²SCAN+rVV10's, whose gap is 3.44 eV with the supercell's settings. These values leave out spin–orbit coupling, which narrows the ground state's gap by 0.84 eV. Unless it is said below, a deep level stays put while those edges move, so its depth changes by that edge's shift.", "The defect's levels aren't settled, since at a charge of 0 a run didn't finish or didn't settle.", "The study goes on without counting those runs of the defect, so none of the numbers below is settled. That leaves no calculated state at a charge of 0, though one there may be stable. It may lie far lower, so any formation energy below may be far too high, and any charge beyond those that were calculated is a guess. As the Fermi level rises through the gap, the defect's charge goes from 0 to −1, then −2. (0/−1) isn't settled: at a charge of 0, a state that holds its hole may be missing. (−1/−2) isn't settled: at a charge of −1, its hole might trap itself in so polar a crystal, and no distortion that would trap it was calculated. It isn't known whether the defect can turn positive.", "At a charge of −2, its 6 nearest Cl (at first 2.86 to 2.89 Å away) move by up to 0.5 Å outwards, and its 2 nearest H (at first 3.33 Å away) move about 0.05 Å inwards.", "Formation energy, not settled: 0.34 eV with the Fermi level in mid-gap (3.78 eV or less at the valence-band top and −3.56 eV at the conduction-band bottom), with a chemical potential, counted from the element at 0 K, of −1.99 eV for Pb, in equilibrium with elemental C, Cl₂ gas at 1000 K and 1 bar, solid CH₄ from the Materials Project and solid PbCl₂ from the Materials Project. By these energies the crystal can't form from Cl₂, H₂ and N₂ at 1000 K and 1 bar (−1.20 eV for Cl, −0.71 eV for H and −1.03 eV for N), so, of the growths that its competing phases allow, the one that needs the least of those gases is taken, whether or not it is the best. Under the conditions that favour it least, it costs 1.44 eV more. Where the energy is below zero, the defect would form until it had moved the Fermi level. These energies put the crystal 116 meV per atom above its competing phases of other formulas, so it is taken as level with them, which narrows the chemical potentials' range or fixes them.", "At a charge of 0 at least one starting structure didn't settle, or rearranged the whole cell, and is left out.", "These further numbers aren't settled. With a calculated band mass of 0.66 free-electron masses, a hydrogen-like model would bind the hole at a charge of −1 by roughly 0.8 eV, though it doesn't hold for so tight an orbit."], "on_the_method": {"known_error": "This sort of defect wasn't checked systematically, but donors' levels deeper than 0.1 eV were 0.4 eV from measured ones on average, and anion vacancies' 0.6 eV; formation energies were 0.5 eV off for Schottky and Frenkel pairs, nearly all in halides, and a like calculation of neutral oxygen vacancies was 0.8 eV off."}}, "run_times": {"this_property": ["Our DFT code, r²SCAN single point, 2 runs (70 atoms): 8 s (12 k-points) and 20 s (60 k-points) on 16 vCPUs (AMD EPYC).", "Our DFT code, r²SCAN single point with band energies, 2 runs (70 atoms, 12 k-points): 11 s (bands at 10 k-points) and 22 s (bands at 44 k-points) on 16 vCPUs (AMD EPYC).", "Our DFT code, HSE06 single point with band energies (70 atoms, 12 k-points, bands at 1 k-point): 2.5 min on 32 vCPUs (AMD EPYC).", "Our DFT code, r²SCAN single point with band energies (70 atoms, 24 k-points, bands at 4 k-points): 26 s on 16 vCPUs (Intel Xeon).", "Our DFT code, r²SCAN DFPT Γ-point phonons, permittivity and Born charges with their ground state (70 atoms, 12 k-points, further k-points of its own for the field's response): 2.1 min on 16 vCPUs (AMD EPYC).", "pydefect, finite-size charge corrections, 9 runs: 2 to 6 s each on 4 vCPUs, summing to 26 s.", "Its runs, timed or not, include those on the perfect crystal, and any on an element, but not those behind its hull of competing phases."]}}